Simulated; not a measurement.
{"formula": "CuAs2F8", "space_group": "C2/m", "property": "relaxed structure and formation energy", "method": {"name": "r²SCAN+U+rVV10 (U = 3 eV on Cu)", "program": "dft", "known_error": "On oxides, oxysalts and halides of mono- and divalent Cu in our tests, each left out of the fit of its elements' energies, it missed measured formation enthalpies by 0.02 eV per atom on average. Its competing phases and elements may have used any of our builds. Put on one zero, their energies agreed within 0.13 meV per atom in nine of ten, but about one magnetic run in fifty ended in another state."}, "notes": ["A learned potential took the relaxation's first steps, and DFT finished it. No distortion of lower symmetry was looked for, except any that an order of spins or orbitals brings, so the crystal may be unstable against one.", "The hull is built from a list of measured and predicted phases of these elements, in the same method. Most of those were relaxed by a learned potential and then loosely by DFT, which in a few left the potential's cell as it was.", "The energies of the metals with a U, and of O₂, F₂ and Cl₂, each have a shift that is fitted to measured formation enthalpies.", "A label such as F1 counts that element's sites, in the structure's order.", "The formation energy is relative to Cu's fitted energy, grey As and F₂'s fitted energy.", "Our list of phases has no other structure of this formula, so none was compared.", "Its gap is called direct or indirect in the zone of the magnetic cell, which is twice as large as the crystal's primitive cell and folds its bands.", "In our tests on five chlorides and bromides, the gap in r²SCAN with a U was up to 1.5 eV too narrow. We have tested no fluoride, whose gap may be several eV too narrow.", "r²SCAN+U+rVV10 can choose the wrong magnetic order, or give one to a crystal that really has none."], "caution": "Some of these results are doubtful; see the notes after them.", "structure": {"cell": {"a": 9.403, "b": 7.559, "c": 4.745, "beta": 101.64}, "sites": [["Cu", "2a", 0, 0, 0], ["As", "4i", 0.2859, 0, 0.4841], ["F", "4i", 0.1148, 0, 0.7376], ["F", "4i", 0.3927, 0, 0.2171], ["F", "8j", 0.1667, 0.162, 0.2818]], "relaxed_in": "r²SCAN+U+rVV10 (U = 3 eV on Cu)", "before_relaxation": {"source": "a calculated one from the Alexandria database", "space_group": "C2/m", "cell": {"a": 9.49, "b": 7.66, "c": 4.968, "beta": 100.68}, "sites": [["Cu", "2a", 0, 0, 0], ["As", "4i", 0.2809, 0, 0.488], ["F", "4i", 0.1231, 0, 0.7563], ["F", "4i", 0.3952, 0, 0.2355], ["F", "8j", 0.1621, 0.1629, 0.2908]]}}, "values": {"formation_energy_eV_per_atom": -2.047, "energy_above_hull_meV_per_atom": 120, "band_gap_eV": 2.82, "gap_is_direct": false, "least_direct_gap_eV": 2.84, "density_g_per_cm3": 3.67, "volume_Å3_per_atom": 15.02, "magnetic_order": "antiferromagnetic", "kind_of_order_is_decided_in_this_method": true, "net_moment_μB_per_formula_unit": 0.0, "dimensions_of_bonding": 1, "is_polar": false, "nearest_neighbours_Å": {"As–F": 1.77, "Cu–F": 1.8}, "neighbours": {"Cu": "6 F (2 at 1.80 and 4 at 2.21 Å, the nearest two 180° apart)", "As": "4 F (1 at 1.77, 2 at 1.80 and 1 at 2.19 Å) [AsF₃ trigonal pyramid]", "F1": "1 Cu at 1.80 Å and 1 As at 2.19 Å (Cu–F–As 170°)", "F2": "1 As at 1.77 Å", "F3": "1 As at 1.80 Å and 1 Cu at 2.21 Å (As–F–Cu 104°)"}, "lowest_mixture_of_other_formulas": [{"formula": "AsF3", "space_group": "Pna2_1", "share_of_atoms": 0.727, "formation_energy_eV_per_atom": -2.274, "structure_is_from": "the Materials Project"}, {"formula": "CuF2", "space_group": "P2_1/c", "share_of_atoms": 0.273, "formation_energy_eV_per_atom": -1.88, "structure_is_from": "the Materials Project"}], "energy_above_that_mixture_meV_per_atom": 120}, "notes_on_the_results": {"notes": ["The lowest orders that were compared lie within 1 meV per magnetic atom of each other, so in this method the crystal would order only below about 10 K, if at all, unless other pairs of spins couple more strongly.", "Through its 6 F, Cu shares edges with 2 As, and corners with 2 As. Through its 4 F, As shares an edge with 1 Cu, and a corner with 1 Cu.", "The strongest bonds, judged by their lengths, form chains, and the shortest contact between those is F–F at 2.68 Å.", "Occupations of the d shells' natural orbitals, out of 1 for each spin, with U = 3 eV on Cu: Cu, majority 1.00, 0.99 × 3, 0.98 and minority 1.00, 0.99 × 3, 0.22.", "The electrons with a U may settle in several states, and this is the lowest that a search found in this cell."]}, "run_times": {"relaxation_and_ground_state": ["The learned potential PET-MAD, first guess at the structure, which DFT may not use (11 atoms): 13 s on 4 vCPUs (Intel Xeon).", "r²SCAN+U+rVV10 single point, 10 runs: from 6 s (11 atoms, 45 k-points, light settings) to 17 s (22 atoms, 18 k-points, spin-polarised, light settings) on 4 vCPUs (AMD EPYC), summing to 2.0 min.", "r²SCAN+U+rVV10 single point, 5 runs (22 atoms, spin-polarised, light settings): from 7 s (25 k-points) to 11 s (24 k-points) on 16 vCPUs (AMD EPYC), summing to 45 s.", "r²SCAN+U+rVV10 search for the lowest filling of the orbitals, 2 runs (spin-polarised, light settings): 15 s (11 atoms, 12 k-points) and 23 s (22 atoms, 8 k-points) on 4 vCPUs (AMD EPYC).", "r²SCAN+U+rVV10 relaxation, 4 runs (spin-polarised): from 14 s (11 atoms, 60 k-points, 10 steps) to 22 s (22 atoms, 120 k-points, 2 steps) on 16 vCPUs (AMD EPYC), summing to 70 s.", "r²SCAN+U+rVV10 single point with band energies, 3 runs (22 atoms, 120 k-points, spin-polarised): from 17 s (bands at 15 k-points) to 28 s (bands at 69 k-points) on 16 vCPUs (AMD EPYC), summing to 72 s.", "Together these used 61 vCPU-minutes."]}}